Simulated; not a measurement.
{"formula": "Sr2ScAg3Sn4", "space_group": "P-4m2", "property": "plasma frequency and Fermi velocity", "method": {"name": "r²SCAN", "program": "The DFT code and BoltzTraP2 26.3.1", "known_error": "In our tests on 28 metals, its plasma frequencies missed the measured ones by 13% in the median and were mostly too high, most of all in the magnets Fe and FeSn, at 1.7 and 2.6 times the measured."}, "notes": ["BoltzTraP2 interpolated the bands from 198 irreducible k-points. The sums over the Fermi surface are at 300 K, without spin–orbit coupling. The plasma frequency is Drude's, unscreened. All electrons are taken to have one mean free path λ, which isn't calculated. Correlations that make electrons heavier are left out."], "values": {"plasma_frequency_eV": 3.71, "rms_fermi_velocity_1e5_m_per_s": 6.24, "resistivity_times_mean_free_path_1e-16_ohm_m2": 25.3, "lowest_plasma_frequency_eV": 0.98, "highest_plasma_frequency_eV": 4.49, "resistivity_times_mean_free_path_along_best_axis_1e-16_ohm_m2": 17.6, "resistivity_times_mean_free_path_along_worst_axis_1e-16_ohm_m2": 219}, "structure": {"cell": {"a": 4.573, "c": 12.522}, "sites": [["Sr", "2g", 0, 0.5, 0.254], ["Sc", "1a", 0, 0, 0], ["Ag", "1b", 0.5, 0.5, 0], ["Ag", "2g", 0, 0.5, 0.6403], ["Sn", "1c", 0.5, 0.5, 0.5], ["Sn", "1d", 0, 0, 0.5], ["Sn", "2g", 0, 0.5, 0.8585]], "relaxed_in": "r²SCAN", "starting_structure": "a calculated one from the Alexandria database"}, "ground_state": {"method": "r²SCAN", "program": "dft", "energy_above_hull_meV_per_atom": 36, "magnetic_order": "none"}, "notes_on_the_results": {"notes": ["The plasma frequency is 4.49 eV in the ab plane and 0.98 along c, with a root mean square of 3.71. On their own k-mesh, these sums have 0.35 states per eV and atom at the Fermi level.", "The resistivity times λ is 17.6 × 10⁻¹⁶ Ω m² in the ab plane and 219 along c, with a harmonic mean of 25.3."]}, "run_times": {"this_property": ["r²SCAN single point with band energies (10 atoms, 196 k-points, bands at 40 k-points): 30 s on 4 vCPUs (AMD EPYC).", "r²SCAN single point with band energies, 4 runs (10 atoms, 196 k-points): from 15 s (bands at 92 k-points) to 45 s (bands at 320 k-points) on 16 vCPUs (AMD EPYC), summing to 1.8 min.", "BoltzTraP2, band interpolation and Boltzmann transport, 3 runs (10 atoms, 6 bands): from 4 s (40 irreducible k-points) to 9 s (198 irreducible k-points) on 4 vCPUs (AMD EPYC), summing to 19 s.", "Together these used 32 vCPU-minutes."]}}